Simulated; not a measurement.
{"formula": "CrMn4Ru", "space_group": "C2", "property": "orbital make-up of the electronic states", "method": {"name": "r²SCAN, with Löwdin's projections of the states", "program": "our DFT code", "known_error": "In our tests on 61 crystals, our DFT code and VASP agreed within 0.05 eV on a centre and 1 point on a share nine times in ten, but another choice of orbitals often changes a share by 10 to 60% of itself, and typically moves a centre by 0.1 eV, or by 0.3 for an early metal's d and 0.7 for a metal's p."}, "notes": ["Our DFT code projects the states on free atoms' orbitals, made orthogonal by Löwdin's method, and our own script averages over energy, so counts and shares are approximate.", "A shell's centre is the mean energy of the middle 80% of its filled states, over all its element's atoms, and its marks are the means around their 10% and 90% points. Its count includes its share of the bonds, so a formally empty shell has one too.", "Energies are from the Fermi level, and states are counted down to −12 eV, or −17 for Cr 3d. A shell may have gaps between its marks, so its centre is a mean and needn't be a level. Weight in a distant band can pull a mark far out, and the centre too.", "Densities of states are of both spins, and are converged to about 5%, except beside narrow peaks and in dips. Those at the Fermi level are averaged over about 0.1 eV, so beside a steep edge they take in its tail.", "The rest of the states lies in shells that aren't named, such as most elements' outer s, or in no orbital, as between the atoms. Most metals' empty p shells aren't projected on, so their neighbours' counts and shares take in part of that weight.", "The remaining notes are on the crystal's structure and ground state.", "r²SCAN puts the magnetic metals Cr, Fe and Co too low in energy beside many of their compounds, so one that has been made can seem unstable, most of all where that element is among its competing phases.", "r²SCAN can give a metal moments that are too large, or that the real one lacks, and can choose the wrong order.", "r²SCAN's large moments on Mn made several metals' volumes over 5% too large in our tests."], "structure": {"cell": {"a": 6.904, "b": 6.836, "c": 4.831, "beta": 132.78}, "sites": [["Cr", "2a", 0, 0, 0], ["Mn", "4c", 0.0648, 0.6268, 0.8046], ["Mn", "4c", 0.2478, 0.8912, 0.6947], ["Ru", "2b", 0, 0.2616, 0.5]], "relaxed_in": "r²SCAN", "starting_structure": "a calculated one from the Alexandria database"}, "values": {"filled_shells": {"Cr 3d": {"electrons_per_atom": 5.0, "centre_eV": -2.05, "lower_mark_eV": -4.0, "upper_mark_eV": -0.7}, "Mn 3d": {"electrons_per_atom": 5.6, "centre_eV": -3.17, "lower_mark_eV": -4.6, "upper_mark_eV": -1.1}, "Ru 4d": {"electrons_per_atom": 7.6, "centre_eV": -2.15, "lower_mark_eV": -4.3, "upper_mark_eV": -0.6}}, "states_at_the_fermi_level_per_eV_per_atom": 0.64, "mean_states_per_eV_per_atom_in_ranges_from_the_fermi_level": {"−1.5 to 0 eV": 0.96, "−0.3 to 0 eV": 0.74, "0 to 0.3 eV": 0.57, "0 to 1.5 eV": 0.99}, "shares_at_the_fermi_level_percent": {"Mn 3d": 46, "Ru 4d": 20, "Cr 3d": 13, "the rest": 20}, "states_at_the_fermi_level_per_eV_per_atom_of_its_element": {"Cr 3d": 0.51, "Mn 3d": 0.45, "Ru 4d": 0.78}}, "ground_state": {"method": "r²SCAN", "program": "our DFT code", "energy_above_hull_meV_per_atom": 247, "magnetic_order": "antiferromagnetic"}, "notes_on_the_results": {"notes": ["Within 1.5 eV of the Fermi level the density of states, per eV and atom and averaged over about 0.1 eV, is highest (1.32) at +1.25 eV. Within 1.5 eV of the Fermi level it is lowest (0.54) at +0.15 eV.", "The remaining notes are on the crystal's structure and ground state.", "The crystal's relaxation began in space group F-43m with 6 atoms in the primitive cell, and didn't keep that symmetry."]}, "run_times": {"this_property": ["Our DFT code, r²SCAN single point with density of states (12 atoms, 320 k-points, 1,960-point k-mesh for the density of states, spin-polarised): 3.2 min on 16 vCPUs (Intel Xeon)."]}}